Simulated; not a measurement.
{"formula": "InNb(PO4)2(SO4)", "space_group": "Cc", "property": "spin–orbit splittings at the band edges", "method": {"name": "r²SCAN with spin–orbit coupling", "program": "dft", "known_error": "In our tests on 11 semiconductors with no atom heavier than tellurium, r²SCAN's split-off energies were typically 5% under the measured ones (in Carrier and Wei, arXiv:cond-mat/0403409), while its gaps are usually too narrow, and its spin splittings have had only one test against measurement (Sakano et al., arXiv:1205.3005)."}, "notes": ["The bands, and so the gap, were made self-consistent with spin–orbit coupling, with no atom moved.", "Coordinates of k are in the reciprocal axes of the conventional cell.", "The remaining notes are on the crystal's structure and ground state.", "In a wide-gap oxide of Ti, V, Nb, Ta, Mo or W, the gap in r²SCAN is typically 0 to 15% below the measured edge of absorption, by our tests."], "caution": "The crystal's structure or ground state is in some doubt; see the notes after the results.", "structure": {"cell": {"a": 14.676, "b": 8.518, "c": 9.393, "beta": 121.67}, "sites": [["In", "4a", 0.0067, 0.2468, 0.0164], ["Nb", "4a", 0.2063, 0.2594, 0.6153], ["P", "4a", 0.1075, 0.4661, 0.8146], ["P", "4a", 0.4629, 0.3919, 0.8121], ["S", "4a", 0.2503, 0.0977, 0.3179], ["O", "4a", 0.0243, 0.4349, 0.1754], ["O", "4a", 0.064, 0.3407, 0.8734], ["O", "4a", 0.0564, 0.1983, 0.4653], ["O", "4a", 0.1788, 0.2072, 0.1877], ["O", "4a", 0.1889, 0.4281, 0.4663], ["O", "4a", 0.1781, 0.3858, 0.754], ["O", "4a", 0.2403, 0.1092, 0.4673], ["O", "4a", 0.2203, 0.0671, 0.7561], ["O", "4a", 0.3595, 0.1236, 0.3604], ["O", "4a", 0.3591, 0.2917, 0.7541], ["O", "4a", 0.4462, 0.4487, 0.3613], ["O", "4a", 0.4841, 0.3996, 0.6724]], "relaxed_in": "r²SCAN", "starting_structure": "a calculated one from the Materials Project"}, "values": {"r²SCAN_gap_without_the_coupling_eV": 3.2, "r²SCAN_gap_with_the_coupling_eV": 3.2, "valence_top_at": "near k = (0, 0.67, 0)", "conduction_bottom_at": "zone-boundary point k = (1, 0, 0)", "valence_spin_splitting_meV": 1, "conduction_spin_splitting_meV": 0, "conduction_spin_splitting_coefficient_α_eV_Å": "under 0.05"}, "ground_state": {"method": "r²SCAN", "program": "dft", "energy_above_hull_meV_per_atom": 35, "magnetic_order": "none"}, "notes_on_the_results": {"notes": ["Without the coupling, neither edge is a threefold level that lies clear of the other bands, so no split-off energy is given.", "Spins at the valence edge: the band's two branches lie within 1 meV of each other. The edge is a valley away from the k-points at which time reversal makes them meet, so it has no linear coefficient.", "Spins at the conduction edge: the band's two branches lie within 1 meV of each other. Near the zone-boundary point k = (1, 0, 0) they have no splitting that is linear in k, or one with a coefficient under 0.05 eV Å. The fit gives about 0.015, which is too small to be resolved here.", "The remaining notes are on the crystal's structure and ground state.", "The crystal's relaxation moved far from the starting structure."]}, "run_times": {"this_property": ["r²SCAN+SOC single point with band energies (34 atoms, 24 k-points, with a search for the band edges over many further k-points): 2.1 min on 16 vCPUs (AMD EPYC)."]}}